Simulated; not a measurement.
{"formula": "Sr2Pd6SiP", "space_group": "R-3m", "property": "orbital make-up of the electronic states", "method": {"name": "r²SCAN, with Löwdin's projections of the states", "program": "our DFT code", "known_error": "In our tests on 61 crystals, our DFT code and VASP agreed within 0.05 eV on a centre and 1 point on a share nine times in ten, but another choice of orbitals often changes a share by 10 to 60% of itself, and typically moves a centre by 0.1 eV, or by 0.3 for an early metal's d and 0.7 for a metal's p."}, "notes": ["Our DFT code projects the states on free atoms' orbitals, made orthogonal by Löwdin's method, and our own script averages over energy, so counts and shares are approximate.", "A shell's centre is the mean energy of the middle 80% of its filled states, over all its element's atoms, and its marks are the means around their 10% and 90% points. Its count includes its share of the bonds, so a formally empty shell has one too.", "Energies are from the Fermi level, and states are counted down to −12 eV, or −17 for Si 3p and P 3p. A shell may have gaps between its marks, so its centre is a mean and needn't be a level. Weight in a distant band can pull a mark far out, and the centre too.", "Densities of states are of both spins, and are converged to about 5%, except beside narrow peaks and in dips. Those at the Fermi level are averaged over about 0.1 eV, so beside a steep edge they take in its tail.", "The rest of the states lies in shells that aren't named, such as most elements' outer s, or in no orbital, as between the atoms. Most metals' empty p shells aren't projected on, so their neighbours' counts and shares take in part of that weight.", "The empty d shell of Sr is projected on for the shares, and not for the counts.", "The d shell of Sr is wide enough to take in part of the neighbours' states, so its weight at the Fermi level can be too high."], "structure": {"cell": {"a": 6.478, "c": 16.295}, "sites": [["Sr", "6c", 0, 0, 0.2826], ["Pd", "18h", 0.1418, 0.8582, 0.11], ["Si", "3a", 0, 0, 0], ["P", "3b", 0, 0, 0.5]], "relaxed_in": "r²SCAN", "starting_structure": "a calculated one from the Alexandria database"}, "values": {"filled_shells": {"Pd 4d": {"electrons_per_atom": 9.4, "centre_eV": -3.18, "lower_mark_eV": -5.0, "upper_mark_eV": -1.8}, "Si 3p": {"electrons_per_atom": 3.0, "centre_eV": -3.57, "lower_mark_eV": -5.9, "upper_mark_eV": -0.8}, "P 3p": {"electrons_per_atom": 3.8, "centre_eV": -4.5, "lower_mark_eV": -6.7, "upper_mark_eV": -0.9}}, "states_at_the_fermi_level_per_eV_per_atom": 0.43, "mean_states_per_eV_per_atom_in_ranges_from_the_fermi_level": {"−1.5 to 0 eV": 0.37, "−0.3 to 0 eV": 0.29, "0 to 0.3 eV": 0.47, "0 to 1.5 eV": 0.35}, "shares_at_the_fermi_level_percent": {"Pd 4d": 38, "Si 3p": 21, "Sr 4d": 14, "P 3p": 5, "the rest": 22}, "states_at_the_fermi_level_per_eV_per_atom_of_its_element": {"Sr 4d": 0.29, "Pd 4d": 0.27, "Si 3p": 0.88, "P 3p": 0.23}}, "ground_state": {"method": "r²SCAN", "program": "our DFT code", "energy_above_hull_meV_per_atom": 31, "magnetic_order": "none"}, "notes_on_the_results": {"notes": ["Within 1.5 eV of the Fermi level the density of states, per eV and atom and averaged over about 0.1 eV, is highest (0.66) at −0.65 eV. It stays above half of that from −0.93 to −0.53 eV. Within 1.5 eV of the Fermi level it is lowest (0.083) at −0.40 eV."]}, "run_times": {"this_property": ["Our DFT code, r²SCAN single point with density of states, 2 runs (10 atoms, 7×7×7 k-mesh, 13×13×13 k-mesh for the density of states): 18 to 34 s each on 16 vCPUs.", "Of these, the runs added for the analysis of the shells (methods run: r²SCAN) used 4.8 vCPU-minutes.", "Of these, the runs added for the analysis of the Fermi level (methods run: r²SCAN) used 9.1 vCPU-minutes.", "A calculation may also rest on runs that weren't added for it."]}}